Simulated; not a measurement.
{"formula": "Ag2MgInTe4", "space_group": "I-4", "property": "electric field gradients and quadrupole couplings", "method": {"name": "r²SCAN+rVV10", "program": "dft", "known_error": "In our tests on 74 crystals, 83 quadrupole couplings of various elements lay typically 10% from the measured ones, and within 25% four times in five, though small ones can be far off."}, "notes": ["The gradients are for atoms at rest. Vzz is the tensor's principal value of largest size. A coupling is the size of eQVzz/h, for the isotope's tabulated quadrupole moment Q (Stone, IAEA, INDC(NDS)-0833, 2021). A site's number counts its element's sites in the structure's order.", "Spin–orbit coupling is left out, which can move the gradients at and beside In and Te. In our tests it moved some heavy elements' by next to nothing, and Bi's in Bi₂Se₃ by over half."], "caution": "Some of these results are doubtful; see the notes after them.", "structure": {"cell": {"a": 6.368, "c": 12.895}, "sites": [["Ag", "2a", 0, 0, 0], ["Ag", "2c", 0, 0.5, 0.25], ["Mg", "2b", 0, 0, 0.5], ["In", "2d", 0, 0.5, 0.75], ["Te", "8g", 0.2442, 0.251, 0.1242]], "relaxed_in": "r²SCAN+rVV10", "starting_structure": "a calculated one from the Alexandria database"}, "values": {"sites": {"Ag1": {"Vzz_1e21_V_per_m2": -0.79, "asymmetry": 0.0}, "Ag2": {"Vzz_1e21_V_per_m2": 0.87, "asymmetry": 0.0}, "Mg": {"Vzz_1e21_V_per_m2": -0.15, "asymmetry": 0.0, "isotope": "25Mg", "quadrupole_coupling_size_MHz": 0.73, "highest_NQR_line_MHz": 0.219}, "In": {"Vzz_1e21_V_per_m2": -0.64, "asymmetry": 0.0, "Vzz_axis": "along c", "isotope": "115In", "quadrupole_coupling_size_MHz": 11.9, "highest_NQR_line_MHz": 1.98}, "Te": {"Vzz_1e21_V_per_m2": 21.6, "asymmetry": 0.4}}}, "ground_state": {"method": "r²SCAN+rVV10", "program": "dft", "energy_above_hull_meV_per_atom": 77, "magnetic_order": "none"}, "notes_on_the_results": {"notes": ["By Löwdin's projections, In's p orbital along the axis of Vzz holds 0.60 electrons, and the two across it 0.58 each on average. These counts move charge from anions to cations, so they compare only between sites with like neighbours, and to about 0.03 electron. In our tests an imbalance of under 0.2 electron followed the gradient poorly.", "At Ag1, Ag2, Mg and Te, a coarser mesh of k-points may change the gradient by up to a quarter, or by 0.04 × 10²¹ V/m² where it is small."]}, "run_times": {"this_property": ["r²SCAN+rVV10 single point with electric field gradients, 2 runs (8 atoms): 26 s (800 k-points) and 31 s (1,600 k-points) on 16 vCPUs (AMD EPYC).", "r²SCAN+rVV10 single point (8 atoms, 432 k-points): 25 s on 16 vCPUs (AMD EPYC).", "Together these used 22 vCPU-minutes."]}}